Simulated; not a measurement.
{"formula": "Sc2RuZn3", "space_group": "P6_3/mmc", "property": "Bader charges", "method": {"name": "r²SCAN, with Bader's analysis of the density", "program": "our DFT code", "known_error": "In our tests on over 100 crystals, our DFT code's and VASP's mean charges of an element differed by 0.01 e in the median, and by about 0.3 e at most, in perchlorates, where our DFT code's match a calculation with all the electrons."}, "notes": ["A Bader charge is not an oxidation state: in a salt it's usually smaller, and in an alloy it also counts how the atoms share the space.", "Our own script averages the atoms' charges, and gives any maximum of the density on a bond between two like atoms of a non-metal or metalloid to those atoms.", "Electrons between the atoms, as in an electride, count as an atom's unless the density has a maximum there."], "caution": "The crystal's structure or ground state is in some doubt; see the notes after the results.", "values": {"mean_charges_e": {"Sc": 1.49, "Ru": -1.55, "Zn": -0.47}, "mean_basin_volumes_Å3": {"Sc": 11.8, "Ru": 23.6, "Zn": 16.6}}, "structure": {"cell": {"a": 5.055, "c": 8.777}, "sites": [["Sc", "4f", "1/3", "2/3", 0.0537], ["Ru", "2a", 0, 0, 0], ["Zn", "6h", 0.8332, 0.6664, 0.25]], "relaxed_in": "r²SCAN", "starting_structure": "a calculated one from the Alexandria database"}, "ground_state": {"method": "r²SCAN", "program": "our DFT code", "energy_above_hull_meV_per_atom": 36, "magnetic_order": "none"}, "notes_on_the_results": {"notes": ["The remaining notes are on the crystal's structure and ground state.", "Another structure of this formula, one from Alexandria in space group R-3m, lies 30 meV per atom below the crystal."]}, "run_times": {"this_property": ["Our DFT code, r²SCAN single point with Bader charges (12 atoms, 600 k-points): 55 s on 4 vCPUs (Intel Xeon)."]}}